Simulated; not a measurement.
{"formula": "LaY6Al2", "space_group": "C2/m", "property": "orbital make-up of the electronic states", "method": {"name": "r²SCAN, with Löwdin's projections of the states", "program": "our DFT code", "known_error": "In our tests on 61 crystals, our DFT code and VASP agreed within 0.05 eV on a centre and 1 point on a share nine times in ten, but another choice of orbitals often changes a share by 10 to 60% of itself, and typically moves a centre by 0.1 eV, or by 0.3 for an early metal's d and 0.7 for a metal's p."}, "notes": ["Our DFT code projects the states on free atoms' orbitals, made orthogonal by Löwdin's method, and our own script averages over energy, so counts and shares are approximate.", "A shell's centre is the mean energy of the middle 80% of its filled states, over all its element's atoms, and its marks are the means around their 10% and 90% points. Its count includes its share of the bonds, so a formally empty shell has one too.", "Energies are from the Fermi level, and states are counted down to −12 eV, or −17 for La 5d, Y 4d and Al 3p. A shell may have gaps between its marks, so its centre is a mean and needn't be a level. Weight in a distant band can pull a mark far out, and the centre too.", "Densities of states are of both spins, and are converged to about 5%, except beside narrow peaks and in dips. Those at the Fermi level are averaged over about 0.1 eV, so beside a steep edge they take in its tail.", "The rest of the states lies in shells that aren't named, such as most elements' outer s, or in no orbital, as between the atoms. Most metals' empty p shells aren't projected on, so their neighbours' counts and shares take in part of that weight.", "The d shells of La and Y are wide enough to take in part of the neighbours' states, so their weight in the filled states and at the Fermi level can be too high.", "The f shell of La is empty in the free atom, so its count is mixed in from other states, and its weight in the filled states and at the Fermi level depends much on the projection."], "caution": "The crystal's structure or ground state is in some doubt; see the notes after the results.", "values": {"filled_shells": {"La 5d": {"electrons_per_atom": 2.3, "centre_eV": -1.33, "lower_mark_eV": -3.7, "upper_mark_eV": -0.3}, "La 4f": {"electrons_per_atom": 0.1, "centre_eV": -0.85, "lower_mark_eV": -2.3, "upper_mark_eV": -0.2}, "Y 4d": {"electrons_per_atom": 2.0, "centre_eV": -1.18, "lower_mark_eV": -3.0, "upper_mark_eV": -0.3}, "Al 3p": {"electrons_per_atom": 2.3, "centre_eV": -1.79, "lower_mark_eV": -3.4, "upper_mark_eV": -0.5}}, "states_at_the_fermi_level_per_eV_per_atom": 0.53, "mean_states_per_eV_per_atom_in_ranges_from_the_fermi_level": {"−1.5 to 0 eV": 0.96, "−0.3 to 0 eV": 0.77, "0 to 0.3 eV": 0.73, "0 to 1.5 eV": 1.23}, "shares_at_the_fermi_level_percent": {"Y 4d": 60, "La 5d": 13, "Al 3p": 12, "La 4f": 1, "the rest": 14}, "states_at_the_fermi_level_per_eV_per_atom_of_its_element": {"La 5d": 0.64, "La 4f": 0.054, "Y 4d": 0.48, "Al 3p": 0.28}}, "structure": {"cell": {"a": 12.739, "b": 3.701, "c": 12.088, "beta": 108.57}, "sites": [["La", "2a", 0, 0, 0], ["Y", "4i", 0.0225, 0, 0.332], ["Y", "4i", 0.3068, 0, 0.1283], ["Y", "4i", 0.3124, 0, 0.4132], ["Al", "4i", 0.3458, 0, 0.7809]], "relaxed_in": "r²SCAN", "starting_structure": "a calculated one from the Alexandria database"}, "ground_state": {"method": "r²SCAN", "program": "our DFT code", "energy_above_hull_meV_per_atom": 46, "magnetic_order": "antiferromagnetic"}, "notes_on_the_results": {"notes": ["Within 1.5 eV of the Fermi level the density of states, per eV and atom and averaged over about 0.1 eV, is highest (1.75) at +1.10 eV. Within 1.5 eV of the Fermi level it is lowest (0.53) at the Fermi level.", "The remaining notes are on the crystal's structure and ground state.", "DFT often gives a metal weak moments that the real one lacks, so this one's may not be real."]}, "run_times": {"this_property": ["Our DFT code, r²SCAN single point with density of states, 2 runs (18 atoms, 300 k-points, 1,944-point k-mesh for the density of states, spin-polarised): 8.4 to 23 min each on 16 vCPUs (AMD EPYC)."]}}